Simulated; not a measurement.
{"film": "amorphous In–Ga–Zn oxide (In:Ga:Zn = 2:1:2)", "defect": "an oxygen vacancy", "series": "Oxygen vacancies in amorphous In–Ga–Zn oxide (In:Ga:Zn = 2:1:2), from site to site", "method": "Plane-wave PAW DFT in our DFT code, at the one k-point (¼, ¼, ¼) and at the film's own fixed lattice. r²SCAN found the structures, with the middle of a smooth cutoff at 330 eV in the searches and then at 540 eV. HSE06, DD-PBE0 and HISS are single points at those structures, at 510 eV. DD-PBE0 has 1/ε∞ = 0.265 of exact exchange, by the film's calculated ε∞, and HISS is a double range-separated hybrid. An even number of electrons was relaxed without spin, and then tested for a lower magnetic state in r²SCAN, but in the hybrids only at saddles with a narrow gap. \"HSE06, relaxed\" is no single point, but has each structure converged again in HSE06. At each charge DFT relaxed starting structures about the site, and for a full shell that stayed there a learned potential proposed more. The lowest form at the site was taken, which needn't be the lowest in the cell. Where hops were searched, it then settled, step by step, into any lower minimum that it reaches with its electrons kept, either over less than 0.2 eV or, if that minimum is no hop away, by a way no higher than its lowest hop. Values are for the settled form unless they say otherwise. A vacancy lies at that O site of the perfect film which is left over when all O are matched to those by the least movement, so it can move while trapped electrons stay on some of the same metals. An ionised one often settles at another site, and its main level then includes that move. Annealing, which wasn't done, would let an ionised one find lower sites and the glass close up further about it, and so raise its levels. A formation energy has the Fermi level at the conduction edge, counts O from ½O₂ and H from ½H₂ at rest, and has Kumagai and Oba's correction for a charge's images. A level (q/q′) is the Fermi level at which those charges tie. Levels are counted from the same method's conduction edge in the perfect cell, with its atoms at rest, so a negative one is in the gap and a positive one in the band. That edge is at Γ, from a 2×2×2 mesh. Electrons that spread over more than a quarter of the atoms are the band's, and give no value. Atoms' shares and charges, lengths and harmonic wavenumbers are r²SCAN's. A free energy adds the ideal gas and three modes for each atom that comes or goes, and no other change in the film's vibrations or edges. To see whether the glass itself had relaxed, each full shell's form was undone, with any missing O put back in the best of up to 25 holes. A form one hop away wasn't, and may include such a gain. It's the end of one of the lowest few hops, and others may end lower. In, Ga and Zn count as bonded to O within 2.65, 2.35 and 2.5 Å, and to H within 2.45, 2.2 and 2.25. A bond to O is broken or made if it passes that by 0.15 Å on both sides. Coordinates are in Å from the O, the vacant site, the H or the middle of two H.", "film's_making": "The film is modelled by 7 cubic, periodic and stoichiometric cells of 161 atoms, with no surface and no hydrogen of their own. A learned potential cooled each from a melt, at 10 K/ps from 1,900 to 700 K, at no pressure. 1 more of this film's cells was dropped for beginning to crystallise. r²SCAN relaxed the cells to zero pressure, though a cube keeps a shear stress of about 1 GPa, and aged them: it put a vacancy (neutral, and +2) or a proton at each O, or a hydride beside each metal atom, relaxed, undid that and relaxed again, and kept any form that was over 0.04 eV lower with no O–O or metal–metal bond. A wider search can still find lower ones. A sputtered or ALD film isn't made so, and its structure may differ.", "known_errors": "At 34 sites r²SCAN's search was repeated with twice the effort and another seed. Of their 60 forms, 49 kept their energy within 0.05 eV. Seven came out lower, by up to 0.4 eV (about 30% of r²SCAN's gap), and four higher, by up to 0.75. Forms in five compositions were relaxed again in cells eight times as large, in r²SCAN at the lower cutoff and with no new search. Some bare vacancies then gave their electrons to the band, and fell by 0.4 to 1.5 eV (30% of r²SCAN's gap or more), so the small cell can hold forms that a film wouldn't. They were all three neutral ones whose filled level lay within 0.3 eV of the conduction edge, three of 13 from there to 0.7, and seven of nine at +1 within 0.6, but none of 13 deeper forms. With electrons kept at the defect, 39 levels moved by 0.05 eV (root mean square; 4% of that gap), and 81 formation energies by 0.06, but 20 others, in which more than five atoms move over 0.5 Å, by 0.18 (15%). At the same structures, 16 r²SCAN levels differed in VASP by 0.04 eV, and 40 formation energies by 0.07 (root mean squares; 3 and 5% of the gap). From each method's conduction edge, 29 levels lay on average 0.57 eV higher in r²SCAN than in the RPA with G₀W₀'s edge, and 0.40 higher in HSE06 (19 and 14% of G₀W₀'s gap). DD-PBE0's and HISS's differed from the RPA's by 2 and 5% of it (root mean squares), though their gaps are 17% wider. Where the ionised vacancy barely stays at its site, how far it settles depends on the search. ", "lab_check": "We found no measured thermodynamic level or formation energy of this defect in an amorphous film, so those and their trends with composition are unchecked. In crystalline ZnO, each method makes the vacancy deep, with no stable +1 charge, as is observed. Its filled level's depth there was 32% (1.0 eV) less than its absorption peak's energy in HSE06, which misses our bar of 0.8 eV, and 9 to 11% less in DD-PBE0 and HISS. With no bar set, 53 neutral vacancies' filled levels in amorphous InGaZnO₄ were compared with the mean optical depths of states in two sorts of transistor, which were put down to vacancies only by comparison with DFT. On average HSE06's were 17 and 31% too shallow, DD-PBE0's 36 and 13% too deep, and HISS's within 15%. HSE06's gap of amorphous InGaZnO₄ is 21% under measured ones, and DD-PBE0's and HISS's are 8 to 9% over.", "cell": {"atoms": "In28 Ga14 Zn28 O91", "side_Å": 12.71, "film's_density_g/cm³": 6.03}, "site": "cell 2, site 93 (In2GaZn), an O that was chosen at random, apart from its cell's others", "that_O_in_the_perfect_film": {"its_metals_(and_how_many_O_each_has)": "Zn at 1.88 Å (4 O), Ga at 2.07 Å (5 O), In at 2.16 Å (6 O), In at 2.34 Å (6 O)", "Bader_charge_e": -1.3, "electron's_potential_energy_over_the_mean_at_O_eV": -0.06, "atoms_within_3.5_Å_xyz": "O 0.00 0.00 0.00; Zn 1.87 0.26 0.04; Ga -0.45 -1.73 -1.05; In -1.25 -0.62 1.65; In -1.03 2.07 -0.38; O -2.07 -1.63 -0.17; O 0.72 -1.30 -2.40; O -2.58 0.97 1.00; O 0.59 2.24 -1.95; O -0.28 0.84 2.93; O 0.27 -3.10 0.01; O -2.30 1.12 -1.85; Zn 0.94 0.50 -2.98; O 0.47 3.05 0.85; O 2.64 -0.12 1.84; O 2.99 -0.01 -1.58"}, "cell's_gap_eV": {"r²SCAN": 1.16, "HSE06": 2.25, "DD-PBE0": 3.09, "HISS": 3.15, "HSE06, relaxed": 2.33}, "calculated_static_permittivity_in_the_correction": 13.2, "charges": [{"charge": "+2", "starting_structures": "29, of which 1 went to another place or bonding", "film's_change": {"furthest_move": "O by 1.36 Å", "move_over_0.5_Å": "7 O, 1 Ga and 2 Zn", "bonds_broken": "3 Ga–O and 5 Zn–O", "bonds_made": "2 Ga–O and 4 Zn–O"}, "atoms_within_3.5_Å_xyz": "O -1.38 -0.76 -0.29; O 0.80 1.41 -1.16; Zn 2.03 0.15 -0.20; Ga -0.44 -1.96 -1.24; In -1.37 -0.64 1.82; In -1.17 2.04 -0.34; O 0.91 -1.35 -2.29; O -2.62 1.00 1.07; O -0.27 0.78 2.89; O 2.61 -0.14 1.60; O 0.05 -3.15 0.06; Zn 0.95 0.47 -2.99; O -2.50 1.41 -1.82; O -0.35 3.23 1.20; In -3.40 -0.08 -0.70", "formation_energy_eV": {"r²SCAN": 3.07, "HSE06": 2.98, "DD-PBE0": 3.71, "HISS": 3.75, "HSE06, relaxed": 3.05}, "of_which_the_images'_correction_in_r²SCAN_eV": 0.38, "a_lower_form_one_hop_away": {"hop": "the vacancy moves", "barrier_in_r²SCAN_eV": 0.69, "formation_energy_eV": {"r²SCAN": 2.32, "HSE06": 2.52, "DD-PBE0": 3.26, "HISS": 3.48, "HSE06, relaxed": 2.59}}}, {"charge": "+1", "starting_structures": "4, of which 2 gave electrons to the conduction band", "trapped_electrons": {"of_the_highest_filled_level": "Zn with 3 O has 25% (and gains 0.32 e), In with 5 O has 7% (and gains 0.12 e)", "closest_of_those_metals": "Zn–In at 3.67 Å, against 3.61 in the perfect film"}, "film's_change": {"furthest_move": "O by 0.55 Å", "move_over_0.5_Å": "1 O", "bonds_broken": "1 Zn–O"}, "trapped_electrons'_Kohn–Sham_level_eV": {"r²SCAN": -0.2, "HSE06": -0.54, "DD-PBE0": -1.25, "HISS": -0.89, "HSE06, relaxed": -0.66}, "formation_energy_eV": {"r²SCAN": 3.9, "HSE06": 3.85, "DD-PBE0": 4.25, "HISS": 4.53, "HSE06, relaxed": 3.88}, "of_which_the_images'_correction_in_r²SCAN_eV": 0.12}, {"charge": "0", "starting_structures": "39, of which 8 gave electrons to the conduction band", "trapped_electrons": {"of_the_highest_filled_level": "Zn with 2 O has 25% (and gains 0.58 e), In with 5 O has 15% (and gains 0.47 e)", "closest_of_those_metals": "Zn–In at 2.87 Å, against 3.61 in the perfect film"}, "film's_change": {"furthest_move": "Zn by 0.56 Å", "move_over_0.5_Å": "1 Zn", "bonds_broken": "1 Zn–O"}, "atoms_within_3.5_Å_xyz": "Zn 1.51 -0.18 0.12; In -0.99 -0.57 1.47; Ga -0.60 -2.08 -1.23; O -2.01 -1.50 -0.29; In -1.14 2.26 -0.37; O 0.64 -1.34 -2.34; O -2.48 1.02 0.96; O 0.54 2.21 -1.87; Zn 0.93 0.48 -2.91; O -0.24 0.84 2.98; O 2.83 -0.06 -1.39; O 0.43 3.05 0.87; O 2.66 -0.12 1.78; O -2.36 1.26 -1.85; O 0.19 -3.28 -0.04", "trapped_electrons'_Kohn–Sham_level_eV": {"r²SCAN": -0.54, "HSE06": -1.08, "DD-PBE0": -1.83, "HISS": -1.54, "HSE06, relaxed": -1.21}, "formation_energy_eV": {"r²SCAN": 3.94, "HSE06": 3.66, "DD-PBE0": 3.7, "HISS": 4.07, "HSE06, relaxed": 3.65}}], "level_(+2/0)_from_the_conduction_edge_eV": {"r²SCAN": 0.44, "HSE06": 0.34, "DD-PBE0": 0.0, "HISS": 0.16, "HSE06, relaxed": 0.3}, "that_level_with_the_lower_forms_one_hop_away_eV": {"r²SCAN": 0.81, "HSE06": 0.57, "DD-PBE0": 0.22, "HISS": 0.3, "HSE06, relaxed": 0.53}, "stable_charge_at_the_conduction_edge,_before_any_hop": {"r²SCAN": "+2", "HSE06": "+2", "DD-PBE0": "0", "HISS": "+2", "HSE06, relaxed": "+2"}, "those_methods_agree_on_it": false, "levels_with_every_charge_at_the_chosen_site_eV": {"(+2/+1)": {"r²SCAN": 0.84, "HSE06": 0.86, "DD-PBE0": 0.54, "HISS": 0.79, "HSE06, relaxed": 0.84}, "(+1/0)": {"r²SCAN": 0.03, "HSE06": -0.19, "DD-PBE0": -0.55, "HISS": -0.46, "HSE06, relaxed": -0.24}}, "correlation_energy_U_there,_the_second_electron's_level_less_the_first's_eV": {"r²SCAN": -0.81, "HSE06": -1.05, "DD-PBE0": -1.09, "HISS": -1.25, "HSE06, relaxed": -1.07}, "notes": ["At charge +2, the film doesn't go back once the defect is undone, but in r²SCAN stays 0.19 eV over where it began.", "At charge +1, in r²SCAN and HSE06, the highest filled level lies over the conduction edge or within 0.6 eV of it, so in a larger cell the band may take its electrons.", "At charge 0, r²SCAN's search found a way under 0.2 eV high on which it gives electrons to the conduction band.", "In DD-PBE0, the other charge is the stable one after that hop."], "note_on_the_runs": "A run of rough relaxations has up to four, with the time of all and the steps of the longest.", "run_times": ["rough r²SCAN relaxations of a search, in our DFT code, 31 runs (160 to 161 atoms): 52 to 412 s each on 8 vCPUs (AMD EPYC, Intel Xeon).", "relaxations with a learned potential, and not DFT, 2 runs (160 atoms): 7 s each on one shared H100.", "r²SCAN relaxation and single point, in our DFT code, 4 runs (160 to 161 atoms): 183 to 205 s each on 8 vCPUs (AMD EPYC, Intel Xeon).", "single points in HSE06, DD-PBE0, HISS, with the search for lower states, in our DFT code, 4 runs (160 to 161 atoms): 35 to 79 s each on one H200.", "HSE06 relaxation and single point, in our DFT code, 4 runs (160 to 161 atoms): 20 to 34 s each on one H200.", "rough r²SCAN relaxations of a search, in our DFT code (160 atoms): 234 s on 4 vCPUs (AMD EPYC).", "the molecule O₂ in each method, in our DFT code (2 atoms): 48 s on one H200.", "r²SCAN force constants by finite differences, in our DFT code (161 atoms): 159 s on 8 vCPUs (AMD EPYC).", "r²SCAN relaxation and single point, in our DFT code (161 atoms): 11 s on one H200.", "single points in r²SCAN, HSE06, DD-PBE0, HISS, with the search for lower states, in our DFT code (161 atoms): 107 s on one H200.", "single points in HSE06, with the search for lower states, in our DFT code (161 atoms): 33 s on one H200."]}